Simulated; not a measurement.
{"step": "RuO(cymene)* → Ru(cymene)* + O*", "covered_by": "O*, 15 in the cell, or 8.9 a nm²", "abbreviations": {"cymene": "p-cymene, C10H14"}, "face": "Ru(10-15)", "about": "Part of a network of reactions for the thermal atomic layer deposition of Ru on itself. The slab was cut from the crystal at rev-vdW-DF2's lattice (a = 2.711, c = 4.276 Å), and is 7.2 Å thick, with its lowest 50% of atoms held. It has narrow (0001) terraces, between steps of both close-packed sorts. In rev-vdW-DF2's tests of this slab with Cl, CO and an adatom, a finer k-mesh than the energies' moved an energy of adsorption by up to 0.01 eV (0.6%), a wider cell (where the site was the same) by 0.01 eV (0.6%), and more held layers by 0.13 eV (7.0%), where the percentages are of those energies' mean size.", "method": "Plane-wave PAW DFT in our DFT code. rev-vdW-DF2 made the structures and vibrations, from starts that learned potentials proposed, and r²SCAN+rVV10, optB88-vdW and RPBE are single points on those structures. optB88-vdW is close kin to rev-vdW-DF2, so their agreement shows little. RPBE has no dispersion, so it binds large fragments too weakly, to the slab and to each other. A star marks what is adsorbed. Energies are electronic, with no zero-point energy unless they say so. PET-MAD ran with D3 dispersion. The slab is Ru100, with its lowest 50 atoms held, in a cell of 1.69 nm² by 25 Å, with a dipole correction. Its k-mesh is 2×2 shifted for structures and 2×2 shifted for energies, which are extrapolated from a Gaussian smearing of 0.2 eV. Each energy had a search for lower electronic states. rev-vdW-DF2's also tested for a magnet, and the other methods have spin only where it found one. In a bond or a structure the slab's atoms are marked (s) and the layer's (l), and z is from the slab's highest atom under the layer alone. Atoms count as bonded within 1.22 times the sum of their covalent radii plus 0.1 Å, and hollows of different stacking aren't told apart. Wavenumbers are with the slab held still, so by the reduced mass the stretch of a bond to one of its atoms is too low, by up to about half where that atom is much the lighter. The layer is held still too, so the stretch of a heavy atom's bond to one of its light atoms can be several times too low. The layer's copies are spectators, and whatever the equation names is added to them. Every structure has that same count, which stay whole on the slab but are arranged anew, and its energy is taken against the layer alone, as its own search arranged it, which needn't be the lowest way. What is added can squeeze the spectators into the rest of a small cell, which can cost more than on a wide face at this coverage. Only a metal atom that is added, bare or in a complex, may bond to spectators, and not if one of its ligands is their like. Any other bond to one counts as another species, and so as another step. Whether such a layer would form, or last at a process's temperature, isn't tested here. Each reactant and product is at its lowest found, in a cell of its own with the whole layer.", "the_layer_alone_in_rev-vdW-DF2": {"copies_by_their_bonds": {"O to 3 Ru": 12, "O to 2 Ru": 3}}, "search": "The learned potential PET-MAD began 18 scans and 40 guesses with the bonds half made, tried tops in 64 further arrangements of the spectators, and refined the lowest. A further search put DFT's top on the clean face among the spectators. DFT tried only the lowest few paths, and a lower one may exist. Moves between sites, of the spectators too, are taken to be faster than the step.", "known_errors": ["Against 15 barriers of small molecules on Ru, Rh, Ir and NiAl, derived from measurements (three are those of functionals that match molecular beams, one of them RPBE), the mean absolute error was 0.41 eV (46% of the mean size) in rev-vdW-DF2, 0.50 (55%) in r²SCAN+rVV10, 0.35 (39%) in optB88-vdW and 0.16 (18%) in RPBE. On average rev-vdW-DF2 put the 7 from the gas 0.56 eV (77%) too low, the 5 splittings on the surface 0.29 eV (31%) too low and the 3 recombinations 0.28 eV (22%) too high. In rev-vdW-DF2, 29 differences between them of over 0.2 eV (0.87 on average) were 58% off, and 86% had the right sign. So rev-vdW-DF2 missed our pass mark (0.2 eV and 25%, with differences under 50% off and 85% right in sign). RPBE met it. Trends between faces are barely tested. No measured case had a halogen, a precursor or a large ligand, or was on Mo or a silicide.", "In all 26 whole reactions that were checked against tabulated enthalpies (of metal halides, carbonyls and RuO₄), all four methods put the way from the gaseous precursor to the film too far uphill, by a mean 1.6 to 1.9 eV a molecule (47% to 57% of the mean size). Their spread doesn't show this error, and how it's shared among the steps is unknown.", "That check is of clean faces. Among spectators only two values were checked, water's binding among O on Ru and CO's barrier to burning among O on Rh (with 0.44 of a layer, against the measured 0.5), and the mean absolute error was 0.18 eV (20% of the mean size) in rev-vdW-DF2, 0.33 (37%) in r²SCAN+rVV10, 0.18 (21%) in optB88-vdW and 0.27 (30%) in RPBE. These are too few for a pass.", "A lower arrangement may exist. A fragment that is no step's reactant has seldom had such a start.", "Of 161 random states and tops on covered faces, a search twice as long from another seed found one lower by over 0.1 eV for 29 (18%), by 1.12 eV at most, and only a higher one for 25. It found one for 1 of the 2 that had none.", "In 14 random cases with no spin in the narrower cells, VASP's r²SCAN+rVV10 gave the saddles' heights over their two ends within 0.008 eV of this program's on average (1.0% of their mean size), and 0.04 eV at worst."], "outcome": "The top is a saddle that was converged on DFT's forces, with a negative curvature along its mode. DFT relaxations from its two sides gave the structures before and after it. Those could stop at 0.05 eV/Å, so either may be a shelf and no true minimum.", "top_above_the_reactants_eV": {"covered": {"rev-vdW-DF2": 0.22, "r²SCAN+rVV10": 0.47, "optB88-vdW": 0.19, "RPBE": -0.13, "range": "0.60 eV, 238% of their mean size (0.28 eV without RPBE)"}, "clean": {"r²SCAN+rVV10": 0.54, "optB88-vdW": 0.43, "RPBE": 0.45}}, "top_above_the_products_eV": {"covered": {"rev-vdW-DF2": 1.11, "r²SCAN+rVV10": 1.32, "optB88-vdW": 1.04, "RPBE": 0.64, "range": "0.68 eV, 66% of their mean size (0.28 eV without RPBE)"}, "clean": {"r²SCAN+rVV10": 1.28, "optB88-vdW": 1.07, "RPBE": 1.03}}, "reaction_energy_eV": {"covered": {"rev-vdW-DF2": -0.89, "r²SCAN+rVV10": -0.86, "optB88-vdW": -0.84, "RPBE": -0.77, "range": "0.12 eV, 14% of their mean size (0.05 eV without RPBE)", "signs": "agree"}, "clean": {"rev-vdW-DF2": -0.61, "r²SCAN+rVV10": -0.74, "optB88-vdW": -0.64, "RPBE": -0.58}}, "rise_of_the_top_from_the_clean_face_eV": {"r²SCAN+rVV10": 1.37, "optB88-vdW": 1.01, "RPBE": 0.92, "signs": "agree"}, "rates": {"about": "By transition-state theory, at kT/h over the highest in free energy of the top and the two sides, with no tunnelling, diffusion or count of equivalent paths. Where two fragments meet, a constant is per site, and is to be multiplied by both coverages. The adsorbate's atoms vibrate harmonically on a rigid slab, with imaginary modes and those under 50 cm⁻¹ raised to that, which understates the entropy of what is loosely bound. They leave out the layer's own vibrations and the entropy of its arrangements.", "°C": [200, 300, 400], "forward": {"rev-vdW-DF2_zero_point_change_to_the_top_eV": 0.0, "rev-vdW-DF2_prefactor_over_the_top_at_300_°C_per_s": "4.3e+12", "log10_rate_constant_per_s": {"rev-vdW-DF2": [10.3, 10.7, 11.0], "r²SCAN+rVV10": [7.7, 8.6, 9.2], "optB88-vdW": [10.6, 11.0, 11.2], "RPBE": [13.0, 13.1, 13.1], "range": [5.3, 4.5, 3.9], "range_without_RPBE": [2.9, 2.4, 2.0]}}, "backward": {"rev-vdW-DF2_zero_point_change_to_the_top_eV": -0.01, "rev-vdW-DF2_prefactor_over_the_top_at_300_°C_per_s": "1.0e+13", "log10_rate_constant_per_s": {"rev-vdW-DF2": [1.3, 3.4, 4.8], "r²SCAN+rVV10": [-1.0, 1.5, 3.2], "optB88-vdW": [2.1, 4.0, 5.4], "RPBE": [5.3, 6.8, 7.9], "range": [6.3, 5.3, 4.7], "range_without_RPBE": [3.1, 2.5, 2.2]}}}, "in_rev-vdW-DF2": {"apart": {"RuO(cymene)*": "Ru to 5 Ru; O to 3 Ru", "Ru(cymene)*": "Ru to 5 Ru", "O*": "O to 3 Ru"}, "along_the_path": {"before": {"eV_against_the_top_on_the_structures_mesh": -0.17, "parting_Ru1–O26_Å": 2.01, "bonded": "Ru to 5 Ru; O to 3 Ru"}, "top": {"eV_against_the_top_on_the_structures_mesh": 0.0, "parting_Ru1–O26_Å": 2.39, "bonded": "Ru to 3 Ru; O to 3 Ru"}, "after": {"eV_against_the_top_on_the_structures_mesh": -0.76, "parting_Ru1–O26_Å": 4.05, "bonded": "Ru to 5 Ru; O to 3 Ru"}}, "at_the_top": {"bonds_to_the_slab_Å": {"Ru1–Ru(s)": [2.63, 2.7, 2.75], "O26–Ru(s)": [2.03, 2.04, 2.04]}, "own_bonds_Å": {"Ru1–C6": 2.33, "C2–C6": 1.5, "Ru1–C7": 2.25, "C6–C7": 1.42, "Ru1–C9": 2.24, "C7–C9": 1.42, "Ru1–C11": 2.27, "C9–C11": 1.43, "C11–C12": 1.51, "C12–C14": 1.54, "C12–C18": 1.52, "Ru1–C22": 2.22, "C11–C22": 1.43, "Ru1–C24": 2.29, "C6–C24": 1.42, "C22–C24": 1.42, "Ru1–O26": 2.39}, "bader_charge_e": -0.02, "bader_charges_e": {"Ru1": 0.46, "C2": 0.03, "C6": -0.03, "C7": -0.08, "C9": -0.09, "C11": -0.06, "C12": 0.07, "C14": 0.03, "C18": 0.03, "C22": -0.09, "C24": -0.06, "O26": -0.87}, "work_function_eV": {"the_layer_alone": 5.91, "with_it": 5.19}, "wavenumbers_cm-1": "43i 55 61 78 87 102 120 129 132 166 205 211 254 279 297 311 323 343 357 361 402 415 431 479 485 539 602 645 679 792 860 868 898 905 941 946 968 975 992 1008 1034 1074 1100 1118 1151 1183 1199 1242 1268 1299 1332 1353 1363 1366 1376 1395 1417 1424 1431 1440 1447 1462 1471 1513 2820 2934 2941 2946 2968 3003 3017 3030 3032 3037 3081 3090 3093 3112", "to_the_nearest_spectators_Å": ["H23–O(l) 2.25", "H13–O(l) 2.40", "H8–O(l) 2.45"]}}, "notes": ["RuO(cymene)* is bound differently on the clean face (Ru to 5 Ru; C to 1 Ru (×6); O to 2 Ru), so the two faces' values are of unlike states.", "Ru(cymene)* is bound differently on the clean face (Ru to 5 Ru; C to 1 Ru (×5)), so the two faces' values are of unlike states.", "Some of the clean face's values are from a cell of another width.", "The two faces' tops are bound in unlike ways, so their difference includes a change of path.", "Where a top lies below the reactants or the products, the barrier is only the rise to the higher of those."], "doubts": ["Some of these results are doubtful; see the notes after them."], "notes_on_the_results": {"doubts": ["Ru(cymene)* on the clean face has a ring that lies on the slab, and holds its Ru by only one carbon, so it's well on the way to splitting."]}, "run_times": ["a search for a fragment's layers with the learned potential PET-MAD (140 atoms): 4,876 s on 16 vCPUs (AMD EPYC).", "anneals by molecular dynamics, and relaxations with a learned potential, and not DFT (115 atoms): 141 s on one shared H100.", "relaxations with a learned potential, and not DFT (115 atoms): 2 s on one shared H100.", "rev-vdW-DF2 relaxation of a slab in our DFT code, 5 runs (115 atoms): 202 to 586 s each on 16 vCPUs (AMD EPYC, Intel Xeon).", "rev-vdW-DF2 single point on a slab in our DFT code, with a search for lower electronic states, 4 runs (115 to 141 atoms): 98 to 1,432 s each on 16 vCPUs (AMD EPYC, Intel Xeon).", "a search for a fragment's poses with the learned potential PET-MAD (126 atoms): 1,234 s on 16 vCPUs (AMD EPYC).", "a search for a step's saddles with the learned potential PET-MAD, 3 runs (126 to 141 atoms): 1,338 to 2,478 s each on 16 vCPUs (Intel Xeon).", "a search for a fragment's poses among spectators with the learned potential PET-MAD (141 atoms): 1,169 s on 16 vCPUs (Intel Xeon).", "rev-vdW-DF2 search for a saddle and its ends in our DFT code, with the learned potential PET-MAD choosing the steps (141 atoms): 1,838 s on 16 vCPUs (AMD EPYC).", "r²SCAN+rVV10 single point on a slab in our DFT code, with a search for lower electronic states, 2 runs (115 to 141 atoms): 477 to 553 s each on 16 vCPUs (AMD EPYC, Intel Xeon).", "optB88-vdW single point on a slab in our DFT code, with a search for lower electronic states, 2 runs (115 to 141 atoms): 102 to 356 s each on 16 vCPUs (AMD EPYC, Intel Xeon).", "RPBE single point on a slab in our DFT code, with a search for lower electronic states, 2 runs (115 to 141 atoms): 58 to 70 s each on 16 vCPUs (AMD EPYC).", "rev-vdW-DF2 force constants of an adsorbate by finite differences in our DFT code, 5 runs (141 atoms): 1,185 to 2,201 s each on 16 vCPUs (AMD EPYC, Intel Xeon)."]}